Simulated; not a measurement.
{"formula": "VFeCo4Ga2", "space_group": "R-3m", "property": "altermagnetism and spin splitting", "method": {"name": "r²SCAN", "program": "dft", "known_error": "Its classing of a given order agreed with a second analysis for all 137 antiferromagnets in our tests, so it is as sure as the calculated order and structure."}, "notes": ["The remaining notes are on the crystal's structure and ground state.", "r²SCAN puts the magnetic metals Cr, Fe and Co too low in energy beside many of their compounds, so one that has been made can seem unstable, most of all where that element is among its competing phases.", "r²SCAN can give a metal moments that are too large, or that the real one lacks, and can choose the wrong order."], "caution": "The crystal's structure or ground state is in some doubt; see the notes after the results.", "values": {"is_altermagnet": false, "largest_spin_moment_within_a_sphere_μB": 3.08}, "structure": {"cell": {"a": 4.047, "c": 19.727}, "sites": [["V", "3a", 0, 0, 0], ["Fe", "3b", 0, 0, 0.5], ["Co", "6c", 0, 0, 0.1242], ["Co", "6c", 0, 0, 0.3727], ["Ga", "6c", 0, 0, 0.2496]], "relaxed_in": "r²SCAN", "starting_structure": "a calculated one from the Materials Project"}, "ground_state": {"method": "r²SCAN", "program": "dft", "energy_above_hull_meV_per_atom": 7, "magnetic_order": "antiferromagnetic", "kind_of_order_is_decided_in_this_method": false}, "notes_on_the_results": {"notes": ["In the calculated order, spins are parallel out to 2.51 Å, and opposed in all of the Co2–Co2 pairs at 2.81 Å and in none of the Co1–Co2 pairs at 2.87 Å. An element's sites are numbered as they come in the structure. The real crystal's pattern can be another.", "It isn't an altermagnet, since a translation takes one spin's atoms to the other's, which makes the two spins' bands the same at every k-point. None of the orders that were searched is one.", "The remaining notes are on the crystal's structure and ground state.", "The magnetic order is undecided, since the lowest states are too close to rank with confidence."]}}